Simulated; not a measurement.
{"material": "P4/mmm TiAl(101) on P6₃/mmc Ru(0001)", "family": "joints between two conductors", "design": {"substrate": "Ru", "film": "TiAl", "fit": 1}, "method": "One abrupt interface between two stoichiometric slabs in vacuum, at 0 K, with the film strained to the substrate. Indices are on the axes of each space group's standard setting. Each crystal was relaxed beforehand in r²SCAN+rVV10 in VASP. The learned potential PET-MAD ranked its faces and endings, and with D3 chose the arrangement, and but for magnetic metals and some other magnets set the film's thinning and inner displacements and each slab's far face, which DFT holds as they are. r²SCAN+rVV10 in our DFT code (PAW, 480 eV, dipole correction) relaxed up to 6 Å on each side of the interface, and the same atoms of each slab alone, for up to three pairs of endings. The values are those of the pair with the highest work of separation less the cost of its two cuts, which is the potential's less what the bare slabs gain in DFT.", "check_against_measurements": {"summary": "The works were compared with published values for 30 pairs. The 6 pairs of solid elements, whose values rest on estimated surface energies, were 0.27 J/m² off (root mean square), but the 24 of a metal on a carbide, nitride or boride, mostly measured as liquid drops and then raised by 28% (the median by which the solid metals' calculated surface energies exceed their liquids' measured surface tensions), were 1.3 J/m² too high on average, and their differences hardly beat predicting none (1.15 against 1.26 J/m²). The work functions of 41 faces, nearly all of elements, were 0.31 eV off, and 0.11 eV too low on average. Works between other compounds, and the distance, are unchecked. About a fifth of the library was added after this comparison: most of its magnets, ordered alloys and semimetals, every crystal of over 24 atoms, and those with Pr, Nd or a noble gas.", "properties": {"work of separation": {"bar": "missed, with an error in a change of 1.18 J/m², against a bar of 0.45 and 1.44 for predicting no change", "least_change_taken_as_resolved": "1.45 J/m²"}, "contact potential": {"bar": "missed, with an error in a change of 0.41 eV, against a bar of 0.30 and 0.82 for predicting no change", "least_change_taken_as_resolved": "0.45 eV"}}}, "warnings": ["Nothing tests how far the two crystals would react in time, or whether this interface could be grown. Other faces, endings or oxygen contents can give very different values."], "substrate": {"formula": "Ru", "space_group": "P6_3/mmc", "lattice_lengths_A": [2.699, 2.699, 4.267], "face": "(0001)", "cells_in_the_ending": 1, "outer_planes_before_relaxing": "Ru, Ru at 2.1 Å", "bare_work_function_eV": 5.14}, "film": {"formula": "TiAl", "space_group": "P4/mmm", "lattice_lengths_A": [2.806, 2.806, 4.061], "face": "(101)", "cells_in_the_ending": 1, "outer_planes_before_relaxing": "TiAl, TiAl at 2.3 Å", "on_the_relaxed_bare_face": "each element's outermost atom lies at a depth of 0.0 Å for Al and 0.1 Å for Ti", "note": "The lattice lengths are the unstrained crystal's, and the bare levels the strained film's.", "bare_work_function_eV": 4.42}, "fit": "6 cells of TiAl(101) on 13 of Ru(0001), with [1-3-1] along [7-5-20], in 82.0 Å² and 138 atoms; the film is strained by +0.1% and −1.4% in the plane and +0.3% along its normal", "values": {"work_of_separation_J_per_m2": 5.02, "shortest_distance_across_A": 2.36, "contact_potential_eV": -0.72}, "standard_errors": {}, "definitions": {"work_of_separation_J_per_m2": "The energy to part the interface into two relaxed slabs, with the film still strained.", "shortest_distance_across_A": "The shortest distance between an atom of the substrate and one of the film.", "contact_potential_eV": "The film's work function less the substrate's, on the bare faces that join."}, "search": ["the learned potential PET-MAD, with D3's dispersion, relaxed 32 placings, and has a work of separation of 4.96 J/m² for this one", "Ru ends, before relaxing and in one cell of its face, in Ru, Ru at 2.1 Å", "TiAl ends, before relaxing and in one cell of its face, in TiAl, TiAl at 2.3 Å", "TiAl's (101) is (111) on the fcc-like axes that are often used for it"], "other_endings": [], "bonding": "shortest distance across 2.36 Å (Ti–Ru, the film's atom first); contacts within 1.17 times their covalent radii and 0.7 Å of both atoms' shortest: Ti–Ru 19.5 per nm² at 2.36–3.12 Å, Al–Ru 17.1 per nm² at 2.43–2.86 Å", "structure": {"cell_A": [[-2.699, 9.35, 0.0], [-6.748, -7.013, 0.0], [0.0, 0.0, 35.84]], "symbols": "Ru Ru Ru Ru Ru Ru Ru Ru Ru Ru Ru Ru Ru Ru Ru Ru Ru Ru Ru Ru Ru Ru Ru Ru Ru Ru Ru Ru Ru Ru Ru Ru Ru Ru Ru Ru Ru Ru Ru Ru Ru Ru Ru Ru Ru Ru Ru Ru Ru Ru Ru Ru Ru Ru Ru Ru Ru Ru Ru Ru Ru Ru Ru Ru Ru Ru Ru Ru Ru Ru Ru Ru Ru Ru Ru Ru Ru Ru Ti Al Ti Al Ti Al Ti Al Ti Al Ti Al Ti Al Ti Al Ti Al Ti Al Ti Al Ti Al Ti Al Ti Al Ti Al Ti Al Ti Al Ti Al Ti Al Ti Al Ti Al Ti Al Ti Al Ti Al Ti Al Ti Al Ti Al Ti Al Ti Al Ti Al", "substrate_atoms": 78, "positions_from_the_learned_potential_A": [[-5.4, -3.12, 6.89], [-4.05, -3.9, 8.94], [-5.4, -3.12, 11.09], [-4.05, -3.89, 13.21], [-5.39, -3.12, 15.34], [-3.98, -3.85, 17.38], [-6.75, -0.78, 6.89], [-5.4, -1.56, 8.94], [-6.75, -0.78, 11.09], [-5.4, -1.56, 13.21], [-6.74, -0.8, 15.32], [-5.38, -1.54, 17.45], [-8.1, 1.56, 6.89], [-6.75, 0.78, 8.94], [-8.1, 1.56, 11.09], [-6.76, 0.78, 13.21], [-8.1, 1.59, 15.35], [-6.81, 0.75, 17.46], [-4.05, -0.78, 6.89], [-2.7, -1.56, 8.94], [-4.05, -0.78, 11.09], [-2.69, -1.56, 13.2], [-4.03, -0.8, 15.33], [-2.62, -1.56, 17.46], [-5.4, 1.56, 6.89], [-4.05, 0.78, 8.94], [-5.4, 1.56, 11.09], [-4.05, 0.77, 13.21], [-5.41, 1.53, 15.35], [-4.07, 0.72, 17.43], [-6.75, 3.89, 6.89], [-5.4, 3.12, 8.94], [-6.75, 3.89, 11.09], [-5.4, 3.11, 13.21], [-6.75, 3.91, 15.33], [-5.47, 3.06, 17.39], [-2.7, 1.56, 6.89], [-1.35, 0.78, 8.94], [-2.7, 1.56, 11.09], [-1.35, 0.78, 13.21], [-2.7, 1.55, 15.32], [-1.38, 0.8, 17.48], [-4.05, 3.89, 6.89], [-2.7, 3.12, 8.94], [-4.05, 3.89, 11.09], [-2.7, 3.11, 13.21], [-4.06, 3.87, 15.33], [-2.77, 3.06, 17.52], [-5.4, 6.23, 6.89], [-4.05, 5.45, 8.94], [-5.4, 6.23, 11.09], [-4.04, 5.45, 13.21], [-5.36, 6.24, 15.32], [-4.0, 5.37, 17.45], [-6.75, -5.46, 6.89], [-8.1, 3.12, 8.94], [-6.75, -5.46, 11.09], [-8.11, 3.12, 13.22], [-6.78, -5.43, 15.35], [-8.11, 3.23, 17.46], [-1.35, 3.89, 6.89], [-6.75, -3.9, 8.94], [-1.35, 3.89, 11.09], [-6.76, -3.89, 13.22], [-1.37, 3.88, 15.38], [-6.73, -3.82, 17.53], [-2.7, 6.23, 6.89], [-8.1, -1.56, 8.94], [-2.7, 6.23, 11.09], [-8.1, -1.57, 13.22], [-2.69, 6.25, 15.37], [-8.09, -1.56, 17.46], [-1.35, -0.78, 6.89], [-2.7, 7.79, 8.94], [-1.35, -0.78, 11.09], [-2.69, 7.79, 13.21], [-1.33, -0.77, 15.33], [-2.69, 7.81, 17.49], [-3.37, 7.12, 28.82], [-7.43, 0.88, 28.95], [-7.84, 2.47, 26.54], [-8.52, -0.26, 26.56], [-8.94, 1.33, 24.25], [-2.87, 5.62, 24.25], [-3.29, 7.2, 21.95], [-7.33, 0.95, 21.95], [-7.73, 2.42, 19.61], [-8.44, -0.2, 19.64], [-6.74, 3.61, 28.82], [-4.05, 4.38, 28.95], [-4.47, 5.98, 26.54], [-5.14, 3.25, 26.56], [-5.57, 4.84, 24.25], [-6.24, 2.11, 24.25], [-6.67, 3.68, 21.97], [-3.97, 4.49, 21.96], [-4.54, 6.09, 19.62], [-4.99, 3.38, 19.76], [-8.09, -1.84, 28.82], [-5.4, -1.07, 28.95], [-5.82, 0.52, 26.54], [-6.49, -2.2, 26.56], [-6.92, -0.62, 24.25], [-7.59, -3.34, 24.25], [-8.02, -1.74, 21.97], [-5.33, -0.99, 21.94], [-5.66, 0.67, 19.6], [-6.48, -2.16, 19.64], [-4.72, 1.67, 28.82], [-2.03, 2.43, 28.95], [-2.44, 4.03, 26.54], [-3.12, 1.3, 26.56], [-3.54, 2.89, 24.25], [-4.22, 0.16, 24.25], [-4.62, 1.74, 21.97], [-1.95, 2.53, 21.94], [-2.32, 4.15, 19.64], [-3.01, 1.4, 19.62], [-6.06, -3.79, 28.82], [-3.38, -3.02, 28.95], [-3.79, -1.42, 26.54], [-4.47, -4.15, 26.56], [-4.89, -2.57, 24.25], [-5.57, -5.29, 24.25], [-6.02, -3.71, 21.96], [-3.33, -2.93, 21.95], [-3.85, -1.35, 19.59], [-4.52, -4.16, 19.74], [-2.69, -0.28, 28.82], [-6.75, -6.53, 28.95], [-7.17, -4.93, 26.54], [-1.1, -0.64, 26.56], [-1.52, 0.94, 24.25], [-2.19, -1.79, 24.25], [-2.62, -0.22, 21.94], [-6.67, -6.46, 21.94], [-7.12, -4.98, 19.62], [-1.1, -0.63, 19.61]], "relaxed_positions_A": [[-5.4, -3.12, 6.89], [-4.05, -3.9, 8.94], [-5.4, -3.12, 11.09], [-4.05, -3.89, 13.23], [-5.4, -3.11, 15.35], [-4.0, -3.86, 17.39], [-6.75, -0.78, 6.89], [-5.4, -1.56, 8.94], [-6.75, -0.78, 11.09], [-5.4, -1.55, 13.24], [-6.75, -0.78, 15.34], [-5.38, -1.56, 17.45], [-8.1, 1.56, 6.89], [-6.75, 0.78, 8.94], [-8.1, 1.56, 11.09], [-6.76, 0.79, 13.25], [-8.11, 1.57, 15.34], [-6.79, 0.77, 17.49], [-4.05, -0.78, 6.89], [-2.7, -1.56, 8.94], [-4.05, -0.78, 11.09], [-2.69, -1.54, 13.24], [-4.04, -0.79, 15.33], [-2.63, -1.57, 17.48], [-5.4, 1.56, 6.89], [-4.05, 0.78, 8.94], [-5.4, 1.56, 11.09], [-4.05, 0.79, 13.24], [-5.41, 1.53, 15.35], [-4.06, 0.73, 17.44], [-6.75, 3.89, 6.89], [-5.4, 3.12, 8.94], [-6.75, 3.89, 11.09], [-5.41, 3.12, 13.23], [-6.76, 3.89, 15.35], [-5.45, 3.06, 17.4], [-2.7, 1.56, 6.89], [-1.35, 0.78, 8.94], [-2.7, 1.56, 11.09], [-1.36, 0.79, 13.23], [-2.71, 1.55, 15.33], [-1.37, 0.8, 17.47], [-4.05, 3.89, 6.89], [-2.7, 3.12, 8.94], [-4.05, 3.89, 11.09], [-2.7, 3.12, 13.25], [-4.05, 3.88, 15.34], [-2.76, 3.08, 17.53], [-5.4, 6.23, 6.89], [-4.05, 5.45, 8.94], [-5.4, 6.23, 11.09], [-4.04, 5.46, 13.24], [-5.37, 6.24, 15.32], [-3.99, 5.38, 17.49], [-6.75, -5.46, 6.89], [-8.1, 3.12, 8.94], [-6.75, -5.46, 11.09], [-8.1, 3.13, 13.24], [-6.77, -5.44, 15.35], [-8.11, 3.19, 17.48], [-1.35, 3.89, 6.89], [-6.75, -3.9, 8.94], [-1.35, 3.89, 11.09], [-6.75, -3.88, 13.24], [-1.37, 3.88, 15.37], [-6.73, -3.84, 17.49], [-2.7, 6.23, 6.89], [-8.1, -1.56, 8.94], [-2.7, 6.23, 11.09], [-8.1, -1.55, 13.24], [-2.7, 6.23, 15.37], [-8.1, -1.57, 17.47], [-1.35, -0.78, 6.89], [-2.7, 7.79, 8.94], [-1.35, -0.78, 11.09], [-2.7, 7.8, 13.23], [-1.34, -0.77, 15.35], [-2.69, 7.8, 17.48], [-3.35, 7.11, 28.87], [-7.41, 0.87, 29.0], [-7.83, 2.47, 26.59], [-8.5, -0.26, 26.62], [-8.93, 1.32, 24.3], [-2.85, 5.61, 24.3], [-3.25, 7.22, 21.96], [-7.3, 0.95, 21.99], [-7.71, 2.45, 19.68], [-8.42, -0.19, 19.63], [-6.72, 3.61, 28.87], [-4.04, 4.38, 29.0], [-4.45, 5.97, 26.59], [-5.13, 3.25, 26.62], [-5.55, 4.83, 24.3], [-6.23, 2.1, 24.3], [-6.64, 3.7, 22.01], [-3.95, 4.49, 21.99], [-4.49, 6.12, 19.68], [-4.98, 3.39, 19.77], [-8.07, -1.85, 28.87], [-5.38, -1.08, 29.0], [-5.8, 0.52, 26.59], [-6.48, -2.21, 26.62], [-6.9, -0.62, 24.3], [-7.58, -3.35, 24.3], [-7.99, -1.75, 22.0], [-5.31, -0.98, 21.98], [-5.65, 0.65, 19.63], [-6.46, -2.19, 19.64], [-4.7, 1.66, 28.87], [-2.01, 2.43, 29.0], [-2.43, 4.02, 26.59], [-3.1, 1.3, 26.62], [-3.53, 2.88, 24.3], [-4.2, 0.16, 24.3], [-4.61, 1.74, 22.0], [-1.93, 2.53, 21.97], [-2.32, 4.16, 19.69], [-3.0, 1.41, 19.63], [-6.05, -3.79, 28.87], [-3.36, -3.03, 29.0], [-3.78, -1.43, 26.59], [-4.45, -4.16, 26.62], [-4.88, -2.57, 24.3], [-5.55, -5.3, 24.3], [-5.99, -3.7, 21.99], [-3.3, -2.92, 21.99], [-3.82, -1.36, 19.62], [-4.48, -4.16, 19.75], [-2.67, -0.29, 28.87], [-6.73, -6.53, 29.0], [-7.15, -4.94, 26.59], [-1.08, -0.65, 26.62], [-1.5, 0.94, 24.3], [-2.18, -1.79, 24.3], [-2.59, -0.21, 21.96], [-6.64, -6.45, 21.97], [-7.11, -4.96, 19.65], [-1.07, -0.6, 19.61]], "largest_force_eV_per_A": 0.029}, "run_times": ["structure search with the learned potential PET-MAD and D3 (138 atoms): 232 s on 16 vCPUs (AMD EPYC).", "r²SCAN+rVV10 relaxation of a slab in our DFT code, 3 runs (60 to 138 atoms): 39 to 305 s each on 16 vCPUs (AMD EPYC).", "r²SCAN+rVV10 single point of a slab in our DFT code, 3 runs (60 to 138 atoms): 42 to 365 s each on 16 vCPUs (AMD EPYC)."]}